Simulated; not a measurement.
{"formula": "AgInSe2", "space_group": "I-42d", "property": "relaxed structure and ground state", "method": {"name": "PBE0", "program": "dft", "in_general": "The crystal is relaxed with density functional theory in a plane-wave PAW code, using PBE0, a hybrid functional with a quarter of exact exchange, with spin. DFT starts from a learned potential's guess (PET-MAD or PET-OMat) where that lies near the starting structure, and from the starting structure too where the guess goes far. A few collinear magnetic orders are tried wherever a moment survives, and the relaxation keeps the starting symmetry unless such an order lowers it. All this is at 0 K, for perfectly ordered crystals, without zero-point energy, spin–orbit coupling, a Hubbard U or long-range dispersion forces. Here r²SCAN relaxes each crystal first and searches its magnetic orders. PBE0 then relaxes it again on a coarser k-mesh, and its energy is corrected to the usual mesh by the change that r²SCAN shows between the two. In HSE06, where we tested it, that leaves an error of about 2 meV per atom in an insulator, and up to 20 in a metal. Where both functionals give a crystal no moments and a gap of over 0.15 eV, and r²SCAN shows that the coarser mesh displaces its structure, that is corrected in the same way.", "caveats": ["PBE0 is meant for wide gaps. In our tests, those that it put under 5 eV were 0.5 eV too wide on average, though ZnO's and AgCl's were a little too narrow."]}, "structure": {"cell": {"a": 6.164, "c": 11.883}, "sites": [["Ag", "4a", 0, 0, 0], ["In", "4b", 0, 0, 0.5], ["Se", "8d", 0.26, 0.25, 0.125]], "relaxed_in": "PBE0", "starting_structure": "a measured one from the Crystallography Open Database", "before_relaxation": {"space_group": "I-42d", "cell": {"a": 6.104, "c": 11.712}, "sites": [["Ag", "4a", 0, 0, 0], ["In", "4b", 0, 0, 0.5], ["Se", "8d", 0.2585, 0.25, 0.125]]}}, "values": {"volume_Å3_per_atom": 28.22, "density_g_per_cm3": 5.6, "formation_energy_eV_per_atom": -0.567, "band_gap_eV": 1.56, "least_direct_gap_eV": 1.56, "magnetic_order": "none"}, "measured": ["Measured at an unlisted temperature: a = 6.104 Å and c = 11.712 Å (Japanese Journal of Applied Physics 19, 85, 1980; COD 1509409). The relaxed volume is 3.5% larger. In the measured cell, the relaxed fractional coordinates put every atom within 0.01 Å of its measured place."], "notes_on_the_results": {"notes": ["Relaxed AgInSe₂: space group I-42d, 8 atoms in the primitive cell, 28.22 Å³ per atom, 5.60 g/cm³", "Neighbours: Ag has 4 Se at 2.67 Å [AgSe₄ tetrahedron]. In has 4 Se at 2.60 Å [InSe₄ tetrahedron]. Se has 2 In at 2.60 Å and 2 Ag at 2.67 Å.", "Formation energy: −0.567 eV per atom, from fcc Ag (space group Fm-3m), tetragonal In (space group I4/mmm) and trigonal Se (space group P3_121).", "Magnetism: no moments. No lower state with moments came from a search in r²SCAN, or from a start with high spins in PBE0.", "r²SCAN had relaxed the crystal to 28.09 Å³ per atom.", "Band gap (PBE0): 1.56 eV, direct, at Γ. On this structure r²SCAN's gap is 0.44 eV, and direct. PBE0 is meant for wide gaps. In our tests, those that it put under 5 eV were 0.5 eV too wide on average, though ZnO's and AgCl's were a little too narrow."]}, "run_times": {"this_calculation": ["r²SCAN single point, 7 runs (8 atoms): from 7 s (75 k-points, light settings) to 30 s (75 k-points, spin-polarised) on 4 vCPUs (Intel Xeon), summing to 2.2 min.", "r²SCAN relaxation (8 atoms, 75 k-points, 4 steps): 41 s on 4 vCPUs (Intel Xeon).", "PBE0 single point, 5 runs (8 atoms): from 22 s (32 k-points) to 76 s (32 k-points, spin-polarised) on 16 vCPUs (AMD EPYC), summing to 3.4 min.", "PBEsol+U single point (8 atoms, 16 k-points, spin-polarised): 9 s on 4 vCPUs (Intel Xeon).", "PBE0 relaxation (8 atoms, 32 k-points, 4 steps): 86 s on 16 vCPUs (AMD EPYC).", "r²SCAN single point with band energies, 2 runs (8 atoms, 5×5×5 k-mesh): 17 s (bands at 3 k-points) and 45 s (bands at 70 k-points) on 4 vCPUs (Intel Xeon).", "Together these used 94 vCPU-minutes."]}}